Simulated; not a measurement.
{"formula": "Sm3MnGaS7", "space_group": "P6_3", "property": "surface energy and band edges", "of": {"face": "(1 0 -1 1)", "terminations": ["half a plane of S, with S at 0.20 Å and Mn at 0.67 Å beneath it as cut", "GaS, with S at 0.28 Å, half a plane of S at 0.38 Å and Sm at 0.65 Å beneath it as cut"]}, "method": {"name": "r²SCAN on a slab", "program": "our DFT code"}, "notes": ["The cut isn't flat, but goes round some atoms.", "The slab's two sides differ, so its energy and stress are their means, and any pair of numbers is in the order of the terminations.", "The slab is bare and stoichiometric. A learned potential (PET-OMat) chose its cut.", "The remaining notes are on the crystal's structure and ground state.", "Sm is calculated as trivalent, with its 4f electrons held in the core, so their moment and levels are left out. Its PAW file is pslibrary's, regenerated with an added f projector that was set by agreement with VASP.", "Sm's empty 4f level may really lie below the conduction band, and narrow the gap.", "r²SCAN can choose the wrong magnetic order, or give one to a crystal that really has none."], "caution": "Some of these results are doubtful; see the notes after them.", "structure": {"cell": {"a": 9.863, "c": 6.159}, "sites": [["Sm", "6c", 0.1511, 0.3781, 0], ["Mn", "2a", 0, 0, 0.31], ["Ga", "2b", "1/3", "2/3", 0.4223], ["S", "2b", "1/3", "2/3", 0.7868], ["S", "6c", 0.1, 0.2398, 0.5751], ["S", "6c", 0.0928, 0.5728, 0.2692]], "relaxed_in": "r²SCAN", "starting_structure": "a calculated one from the Materials Project", "slab": {"atoms": 120, "thickness_A": 25.0, "surface_cell": {"a": 9.86, "b": 11.63, "gamma": 64.9}}}, "values": {"mean_surface_energy_J_per_m2": null, "ionisation_energy_eV": null, "electron_affinity_eV": null}, "ground_state": {"method": "r²SCAN", "program": "our DFT code", "energy_above_hull_meV_per_atom": 0, "magnetic_order_without_4f_moments": "antiferromagnetic"}, "notes_on_the_results": {"notes": ["As cut, the slab has an electric field inside, from a polar cut or from charge that passes between its sides, and it wasn't relaxed. Another termination of this face needn't have one. Such a field tilts a slab's levels, and makes its energy depend on its thickness. So its figures are unreliable, and none is given as a value.", "The cut breaks 7.7 Sm–S (2.85 to 3.03 Å), 2.9 Mn–S (2.52 to 2.63 Å) and 1.9 Ga–S (2.24 Å) bonds per nm², besides 2.9 Sm–S (3.74 Å), 1.9 Sm–Mn (3.45 Å) and 1.0 Mn–Mn (3.08 Å) contacts, for the two new faces together.", "The remaining notes are on the crystal's structure and ground state.", "Without a U, the gap in r²SCAN of a compound with moments on an open d shell can be several times too narrow."], "on_the_method": {"known_error": "None applies, since it gives no value."}}, "run_times": {"this_property": ["The learned potential PET-OMat, first guess at the structure, which DFT may not use (24 atoms): 10 s on 4 vCPUs (AMD EPYC).", "The learned potential PET-OMat, screening and relaxations of candidate slabs, 6 runs: from 53 s (at most 96 atoms, 1 face) to 4.7 min (at most 96 atoms, 13 faces) on 16 vCPUs, summing to 13 min.", "Our DFT code, r²SCAN single point, 18 runs (spin-polarised): from 14 s (24 atoms, 36 k-points) to 5.6 min (120 atoms, 6 k-points, cell with vacuum) on 16 vCPUs, summing to 41 min.", "Our DFT code, r²SCAN single point, 2 runs (120 atoms, 30 k-points, spin-polarised, cell with vacuum): 12 to 16 min each on 32 vCPUs (AMD EPYC).", "Our DFT code, r²SCAN relaxation in a fixed cell, 4 runs (spin-polarised, cell with vacuum): from 78 s (48 atoms, 6 k-points, 5 steps) to 2.7 min (120 atoms, 3 k-points, 5 steps) on 16 vCPUs (AMD EPYC), summing to 8.3 min.", "Our DFT code, r²SCAN single point with band energies, 3 runs (spin-polarised): from 16 s (24 atoms, 36 k-points, bands at 1 k-point) to 9.2 min (120 atoms, 8 k-points, bands at 17 k-points, cell with vacuum) on 16 vCPUs (AMD EPYC), summing to 14 min.", "Our DFT code, HSE06 single point with band energies (24 atoms, 36 k-points, bands at 2 k-points, spin-polarised): 7.6 min on 32 vCPUs (AMD EPYC).", "Our DFT code, HSE06 single point, unfinished (48 atoms, 4 k-points, spin-polarised, cell with vacuum): 15 h on 16 vCPUs (AMD EPYC).", "Our DFT code, HSE06 single point (72 atoms, 2 k-points, spin-polarised, cell with vacuum): 70 min on 32 vCPUs (Intel Xeon).", "Together these used 317 vCPU-hours.", "These runs were for 6 cuts of its faces together."]}}